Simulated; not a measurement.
{"subject": "A step of wet etching: the Si–N bond of Si(NH₂)₃–N(SiH₃)₂, attacked in water by H₂F₃⁻, with 3 further water molecules", "context": "The cluster is a free molecule that stands for one site of silicon nitride, with no lattice to hold it. The etchant is met in concentrated HF. Clusters and etchants are crossed systematically, so this needn't be a workable etch, and one step's rate isn't a film's etch rate.", "cluster_smiles": "N[Si:1](N)(N)[N:2]([SiH3])[SiH3]", "etchant_smiles": "[F-:3].F.F", "numbered_atoms": "1 is the centre, 2 leaves it, and 3 or an atom like it attacks. Protons on N, O, S and halogens are free to move, so the names are of the starting forms.", "total_charge": -1, "method": {"search": "A learned potential (OrbMol-v2), with a correction for the solvent that we fitted to DFT, searched at random for the complexes, intermediates and saddles, with protons passing directly or by way of the other molecules. It kept only paths on which the named etchant breaks the named bond, though a water may bind the centre too, and which leave the cluster's other bonds whole. So an attack by another of the molecules, on another bond or on a capping group may be faster. Most of that search ran on a quicker network that we taught to copy the potential, which then refined the lowest. All structures are closed shells, so no path by way of radicals, or of the solid's own electrons and holes, was searched.", "structures_and_vibrations": "B3LYP-D4 in PySCF, in a C-PCM continuum of water with SMD's radii (but at least 2 Å for metals), then converged the lowest candidates, followed each saddle downhill to both its ends by relaxations in short steps, and gave the vibrations, by differences of its forces. Its basis is def2-SVP on H to F, and def2-TZVP on heavier atoms without the main groups' f functions, with diffuse functions on N, chalcogens and halogens. Every structure, vibration and energy here is from DFT or beyond. ", "energies": "Final energies are single points by PySCF, in the def2-TZVPD basis with density fitting, in SMD's continuum of water at 25 °C, with SMD18's radii for Br and I and at least 2 Å for each metal. Elements past Kr have def2's scalar-relativistic core potentials, and there is no other relativity, no spin–orbit coupling and no counterpoise correction. The second continuum is C-PCM, with 1.2 times the van der Waals radii (1.32 Å for H, and at least 2.4 Å for metals) and no surface tensions. The values in a vacuum are on the same structures. There most ions with two or more negative charges don't bind their last electrons, which only the basis holds in. CCSD(T) is a composite estimate of its basis limit in a vacuum, with ωB97M-V's solvation energy added: Hartree–Fock in quadruple zeta, MP2's correlation extrapolated from triple and quadruple zeta (both by PySCF), and Psi4's DLPNO-CCSD(T) less its local MP2 in triple zeta, with its normal cut-offs, but for a tight one on pairs and looser ones on triples. The bases are jun-cc-pV(n+d)Z for H, B to F and Al to Cl, cc-pwCVnZ for the d block, and aug-cc-pwCVnZ less its highest diffuse shell for the heavier p block, with core potentials from Cu on. The d block's outer cores and the heavier p block's d shells are correlated, and other cores are frozen. On 14 small reactions of ours, the local approximation was 0.014 eV (0.6% of their mean size) from canonical CCSD(T) on average, and at most 0.04 eV (3%), and bound every complex a little too weakly.", "charges_and_bond_orders": "Charges, Wiberg's bond orders (both in intrinsic atomic orbitals) and frontier levels are ωB97M-V's in SMD. Atoms are numbered by their lines in that point's own structure, and angles are in degrees.", "free_energies": "A free energy adds to each method's energy the zero-point and thermal terms of a rigid rotor and harmonic oscillator, with Grimme's free-rotor entropy for soft modes, at 1 mol/L. Each state is the lowest arrangement that was found for it, with no symmetry number or entropy of conformers, so values are for one bond. Changes of conformer and of hydrogen bonds, the moves of protons away from an intermediate's centre or within the reactants' and products' complexes, and a metal's uptake of water are all taken to be fast.", "barriers_and_rates": "The barrier is the largest rise in free energy along the path, from the separate reactants, their complex, or any intermediate that is reached before that rise's top. B3LYP-D4, with estimated thermal terms, judges which minima off the path are so reached. But where such a minimum seemed deep enough to raise the barrier, and its way in lay within about 30 kJ/mol of that top, ωB97M-V at 25 °C settles it for all methods. Every method's barrier is along the path that is lowest by ωB97M-V, which needn't be its own lowest. Rates are Eyring's, with no tunnelling or recrossing. The continuum is that of pure water at 25 °C at every temperature, which is a rough stand-in for a hot or concentrated bath, and its own entropy is counted in the energy. Bringing molecules together costs a gas's entropy here, so a barrier from the separate reactants probably grows too fast with temperature, by roughly 15 kJ/mol in 100 K, and these rates give no reliable activation energy."}, "known_errors": "These calculations missed their check against measurements, in every method. On 31 measured rates of molecules in water, ωB97M-V's barriers are 13 kJ/mol (17%) off on average, which is over a hundredfold in rate. It orders 49 of 53 clearly different pairs of molecules' rates rightly, but its differences are about as far off as the measured ones are large. Against 19 etch rates of Si, Ge and their compounds, each taken as one site's barrier, it's 27 kJ/mol (30%) off, and orders only 16 of 21 clear pairs rightly, so it doesn't predict selectivities. Its 22 activation energies are 30 kJ/mol (51%) too low on average. No molecule tested an oxidation, fluoride's attack on Si, or any bond of Si or Ge but Si–O, and nothing tested HfO₂, ZrO₂, a low-k film or any III–V compound but AlN. For Si–N bonds, ωB97M-V's barriers are 38 kJ/mol (40%) too low on average against six etch rates of silicon nitride, and they wrongly make it faster than silica in dilute HF. In our own tests, three new searches in place of the one, with an earlier and less thorough way of following them up, moved 102 barriers by 4 kJ/mol (6%) on average, 13 of them by over 10, and by at most 26. Converging and vibrating the structures again in a triple-zeta basis on every atom moved 21 smaller cases' barriers by 1.2 kJ/mol (1.4%) on average, and by at most 4. The forces leave out the grid's response. Adding it, on a finer grid, moved 34 structures' free energies by 0.3 kJ/mol on average (0.4% of a typical barrier), and by at most 3.", "separate_reactants": {"about": "The zero of every level is the cluster alone at 1 mol/L, and the etchant together with its waters at 1 mol/L, each in the continuum.", "cluster": {"centre": "Si2", "centre's_charge": 1.73, "centre's_neighbours": [{"atoms": "Si2–N5", "group": "N(Si)(Si), which leaves", "length_ang": 1.753, "bond_order": 0.69, "charge": -1.33, "hydrogen_bonds_accepted": 0}, {"atoms": "Si2–N1", "group": "NH₂", "length_ang": 1.714, "bond_order": 0.82, "charge": -1.05, "hydrogen_bonds_accepted": 0, "angle_from_the_leaving_atom": 118}, {"atoms": "Si2–N3", "group": "NH₂", "length_ang": 1.719, "bond_order": 0.8, "charge": -1.04, "hydrogen_bonds_accepted": 0, "angle_from_the_leaving_atom": 104}, {"atoms": "Si2–N4", "group": "NH₂", "length_ang": 1.718, "bond_order": 0.8, "charge": -1.04, "hydrogen_bonds_accepted": 0, "angle_from_the_leaving_atom": 104}], "highest_filled_eV": -9.353, "lowest_empty_eV": 0.843}, "etchant_with_its_waters": {"molecules": "HF₂⁻ + HF + 3 H₂O", "highest_filled_eV": -11.493}}, "mechanism": "associative: the centre takes a new group, and the bond breaks afterwards", "lowest_path_found": [{"point": "the reactants' complex", "molecules": "Si₃H₁₃N₄⁺ + HF₂⁻ + F⁻ + 3 H₂O", "free_energy_at_25_C_kJ_per_mol": {"ωB97M-V": -4.5, "PBE0-D3(BJ)": -5.1, "r²SCAN-D4": -11.3, "LC-ωPBE-D3(BJ)": -5.7, "ωB97M-V in C-PCM": 15.8}, "energy_without_thermal_terms_by_ωB97M-V_kJ_per_mol": -67.4, "centre": "Si2", "centre's_charge": 1.76, "centre's_neighbours": [{"atoms": "Si2–N5", "group": "N(Si)(Si), which leaves", "length_ang": 1.723, "bond_order": 0.75, "charge": -1.33, "hydrogen_bonds_accepted": 0}, {"atoms": "Si2–N1", "group": "NH₃", "length_ang": 1.826, "bond_order": 0.57, "charge": -0.81, "hydrogen_bonds_accepted": 0, "angle_from_the_leaving_atom": 107}, {"atoms": "Si2–N3", "group": "NH₂", "length_ang": 1.687, "bond_order": 0.87, "charge": -1.05, "hydrogen_bonds_accepted": 0, "angle_from_the_leaving_atom": 114}, {"atoms": "Si2–N4", "group": "NH₂", "length_ang": 1.691, "bond_order": 0.88, "charge": -1.04, "hydrogen_bonds_accepted": 0, "angle_from_the_leaving_atom": 109}]}, {"point": "saddle 1", "what": "Between the two ends of its descents, Si2–F8 forms.", "unstable_mode_per_cm": "102i", "that_mode_mostly_changes": ["Si2–F8"], "free_energy_at_25_C_kJ_per_mol": {"ωB97M-V": 19.2, "PBE0-D3(BJ)": 27.6, "r²SCAN-D4": 16.9, "LC-ωPBE-D3(BJ)": 23.0, "ωB97M-V in C-PCM": 40.3}, "energy_without_thermal_terms_by_ωB97M-V_kJ_per_mol": -57.9, "centre": "Si2", "centre's_charge": 1.73, "centre's_neighbours": [{"atoms": "Si2–N5", "group": "N(Si)(Si), which leaves", "length_ang": 1.724, "bond_order": 0.76, "charge": -1.32, "hydrogen_bonds_accepted": 0}, {"atoms": "Si2–N1", "group": "NH₂", "length_ang": 1.689, "bond_order": 0.9, "charge": -1.02, "hydrogen_bonds_accepted": 0, "angle_from_the_leaving_atom": 119}, {"atoms": "Si2–N3", "group": "NH₂", "length_ang": 1.745, "bond_order": 0.76, "charge": -1.01, "hydrogen_bonds_accepted": 1, "angle_from_the_leaving_atom": 110}, {"atoms": "Si2–N4", "group": "NH₃", "length_ang": 1.851, "bond_order": 0.55, "charge": -0.78, "hydrogen_bonds_accepted": 0, "angle_from_the_leaving_atom": 109}, {"atoms": "Si2–F8", "group": "F", "length_ang": 2.396, "bond_order": 0.13, "charge": -0.67, "hydrogen_bonds_accepted": 2, "angle_from_the_leaving_atom": 79}]}, {"point": "intermediate 1", "what": "an adduct", "molecules": "Si₃H₁₃N₄F + HF₂⁻ + 3 H₂O", "free_energy_at_25_C_kJ_per_mol": {"ωB97M-V": -32.6, "PBE0-D3(BJ)": -26.1, "r²SCAN-D4": -35.3, "LC-ωPBE-D3(BJ)": -28.7, "ωB97M-V in C-PCM": -19.4}, "energy_without_thermal_terms_by_ωB97M-V_kJ_per_mol": -108.8, "centre": "Si2", "centre's_charge": 1.74, "centre's_neighbours": [{"atoms": "Si2–N5", "group": "N(Si)(Si), which leaves", "length_ang": 1.772, "bond_order": 0.65, "charge": -1.34, "hydrogen_bonds_accepted": 0}, {"atoms": "Si2–N1", "group": "NH₃", "length_ang": 2.017, "bond_order": 0.41, "charge": -0.77, "hydrogen_bonds_accepted": 0, "angle_from_the_leaving_atom": 91}, {"atoms": "Si2–N3", "group": "NH₂", "length_ang": 1.714, "bond_order": 0.83, "charge": -1.02, "hydrogen_bonds_accepted": 0, "angle_from_the_leaving_atom": 115}, {"atoms": "Si2–N4", "group": "NH₂", "length_ang": 1.742, "bond_order": 0.76, "charge": -1.0, "hydrogen_bonds_accepted": 1, "angle_from_the_leaving_atom": 116}, {"atoms": "Si2–F9", "group": "F", "length_ang": 1.75, "bond_order": 0.45, "charge": -0.62, "hydrogen_bonds_accepted": 1, "angle_from_the_leaving_atom": 94}]}, {"point": "saddle 2", "what": "Between the two ends of its descents, H26 moves from F8 to N5.", "unstable_mode_per_cm": "445i", "that_mode_mostly_changes": ["N5–H26", "F8–H26"], "free_energy_at_25_C_kJ_per_mol": {"ωB97M-V": -0.4, "PBE0-D3(BJ)": 3.3, "r²SCAN-D4": -11.4, "LC-ωPBE-D3(BJ)": 0.4, "ωB97M-V in C-PCM": 22.6}, "energy_without_thermal_terms_by_ωB97M-V_kJ_per_mol": -85.2, "note": "By ωB97M-V, with the thermal terms, it lies under a neighbouring minimum, and so is no barrier from that side.", "centre": "Si2", "centre's_charge": 1.74, "centre's_neighbours": [{"atoms": "Si2–N5", "group": "N(Si)(Si), which leaves", "length_ang": 1.841, "bond_order": 0.58, "charge": -1.22, "hydrogen_bonds_accepted": 1}, {"atoms": "Si2–N1", "group": "NH₂", "length_ang": 1.726, "bond_order": 0.8, "charge": -1.01, "hydrogen_bonds_accepted": 1, "angle_from_the_leaving_atom": 118}, {"atoms": "Si2–N3", "group": "NH₂", "length_ang": 1.735, "bond_order": 0.79, "charge": -1.0, "hydrogen_bonds_accepted": 1, "angle_from_the_leaving_atom": 115}, {"atoms": "Si2–N4", "group": "NH₃", "length_ang": 1.985, "bond_order": 0.44, "charge": -0.78, "hydrogen_bonds_accepted": 0, "angle_from_the_leaving_atom": 90}, {"atoms": "Si2–F9", "group": "F", "length_ang": 1.722, "bond_order": 0.47, "charge": -0.64, "hydrogen_bonds_accepted": 0, "angle_from_the_leaving_atom": 90}], "other_changing_bonds": [{"atoms": "N5–H26", "length_ang": 1.316, "bond_order": 0.4}, {"atoms": "F8–H26", "length_ang": 1.133, "bond_order": 0.42}]}, {"point": "intermediate 2", "what": "an adduct", "molecules": "Si₃H₁₄N₄F⁺ + 2 F⁻ + 3 H₂O", "free_energy_at_25_C_kJ_per_mol": {"ωB97M-V": 6.4, "PBE0-D3(BJ)": 11.8, "r²SCAN-D4": -1.2, "LC-ωPBE-D3(BJ)": 6.4, "ωB97M-V in C-PCM": 29.8}, "energy_without_thermal_terms_by_ωB97M-V_kJ_per_mol": -88.0, "centre": "Si2", "centre's_charge": 1.74, "centre's_neighbours": [{"atoms": "Si2–N5", "group": "NH(Si)(Si), which leaves", "length_ang": 1.881, "bond_order": 0.53, "charge": -1.13, "hydrogen_bonds_accepted": 0}, {"atoms": "Si2–N1", "group": "NH₂", "length_ang": 1.719, "bond_order": 0.81, "charge": -1.01, "hydrogen_bonds_accepted": 1, "angle_from_the_leaving_atom": 117}, {"atoms": "Si2–N3", "group": "NH₂", "length_ang": 1.727, "bond_order": 0.81, "charge": -1.0, "hydrogen_bonds_accepted": 1, "angle_from_the_leaving_atom": 114}, {"atoms": "Si2–N4", "group": "NH₃", "length_ang": 1.964, "bond_order": 0.47, "charge": -0.79, "hydrogen_bonds_accepted": 0, "angle_from_the_leaving_atom": 89}, {"atoms": "Si2–F9", "group": "F", "length_ang": 1.717, "bond_order": 0.48, "charge": -0.63, "hydrogen_bonds_accepted": 0, "angle_from_the_leaving_atom": 88}]}, {"point": "saddle 3", "what": "Between the two ends of its descents, Si2–N5 breaks.", "unstable_mode_per_cm": "155i", "that_mode_mostly_changes": ["Si2–N5"], "free_energy_at_25_C_kJ_per_mol": {"ωB97M-V": 9.0, "PBE0-D3(BJ)": 19.4, "r²SCAN-D4": 5.1, "LC-ωPBE-D3(BJ)": 13.8, "ωB97M-V in C-PCM": 35.2}, "energy_without_thermal_terms_by_ωB97M-V_kJ_per_mol": -63.8, "centre": "Si2", "centre's_charge": 1.81, "centre's_neighbours": [{"atoms": "Si2–N5", "group": "NH(Si)(Si), which leaves", "length_ang": 2.442, "bond_order": 0.21, "charge": -1.16, "hydrogen_bonds_accepted": 0}, {"atoms": "Si2–N1", "group": "NH₂", "length_ang": 1.695, "bond_order": 0.87, "charge": -1.02, "hydrogen_bonds_accepted": 0, "angle_from_the_leaving_atom": 83}, {"atoms": "Si2–N3", "group": "NH₂", "length_ang": 1.696, "bond_order": 0.84, "charge": -1.03, "hydrogen_bonds_accepted": 0, "angle_from_the_leaving_atom": 84}, {"atoms": "Si2–N4", "group": "NH₃", "length_ang": 1.826, "bond_order": 0.57, "charge": -0.82, "hydrogen_bonds_accepted": 0, "angle_from_the_leaving_atom": 84}, {"atoms": "Si2–F9", "group": "F", "length_ang": 1.664, "bond_order": 0.55, "charge": -0.61, "hydrogen_bonds_accepted": 1, "angle_from_the_leaving_atom": 178}]}, {"point": "the products' complex", "molecules": "SiH₇N₃F₂ + Si₂H₇N + F⁻ + 3 H₂O", "free_energy_at_25_C_kJ_per_mol": {"ωB97M-V": -82.0, "PBE0-D3(BJ)": -69.9, "r²SCAN-D4": -87.1, "LC-ωPBE-D3(BJ)": -72.0, "ωB97M-V in C-PCM": -60.2}, "energy_without_thermal_terms_by_ωB97M-V_kJ_per_mol": -156.7, "centre": "Si2", "centre's_charge": 1.85, "centre's_neighbours": [{"atoms": "Si2–N5", "group": "NH(Si)(Si), which leaves", "length_ang": 3.632, "bond_order": 0, "charge": -1.19, "hydrogen_bonds_accepted": 1}, {"atoms": "Si2–N1", "group": "NH₂", "length_ang": 1.73, "bond_order": 0.79, "charge": -1.01, "hydrogen_bonds_accepted": 1}, {"atoms": "Si2–N3", "group": "NH₂", "length_ang": 1.724, "bond_order": 0.8, "charge": -1.02, "hydrogen_bonds_accepted": 1}, {"atoms": "Si2–N4", "group": "NH₃", "length_ang": 1.87, "bond_order": 0.52, "charge": -0.78, "hydrogen_bonds_accepted": 0}, {"atoms": "Si2–F8", "group": "F", "length_ang": 1.714, "bond_order": 0.48, "charge": -0.66, "hydrogen_bonds_accepted": 0}, {"atoms": "Si2–F10", "group": "F", "length_ang": 1.737, "bond_order": 0.45, "charge": -0.63, "hydrogen_bonds_accepted": 1}], "imaginary_modes_counted_as_real_per_cm": ["5i"]}], "other_minima": [{"point": "intermediate 3", "what": "an adduct", "molecules": "Si₃H₁₄N₄F₂ + F⁻ + 3 H₂O", "free_energy_at_25_C_kJ_per_mol": {"ωB97M-V": -70.3, "PBE0-D3(BJ)": -59.0, "r²SCAN-D4": -77.0, "LC-ωPBE-D3(BJ)": -63.6, "ωB97M-V in C-PCM": -47.0}, "energy_without_thermal_terms_by_ωB97M-V_kJ_per_mol": -171.1, "centre": "Si2", "centre's_charge": 1.78, "centre's_neighbours": [{"atoms": "Si2–N5", "group": "N(Si)(Si), which leaves", "length_ang": 1.839, "bond_order": 0.6, "charge": -1.32, "hydrogen_bonds_accepted": 0}, {"atoms": "Si2–N1", "group": "NH₃", "length_ang": 1.969, "bond_order": 0.45, "charge": -0.76, "hydrogen_bonds_accepted": 0, "angle_from_the_leaving_atom": 91}, {"atoms": "Si2–N3", "group": "NH₂", "length_ang": 1.816, "bond_order": 0.64, "charge": -0.99, "hydrogen_bonds_accepted": 1, "angle_from_the_leaving_atom": 99}, {"atoms": "Si2–N4", "group": "NH₃", "length_ang": 1.993, "bond_order": 0.44, "charge": -0.75, "hydrogen_bonds_accepted": 0, "angle_from_the_leaving_atom": 171}, {"atoms": "Si2–F8", "group": "F", "length_ang": 1.75, "bond_order": 0.45, "charge": -0.61, "hydrogen_bonds_accepted": 1, "angle_from_the_leaving_atom": 89}, {"atoms": "Si2–F10", "group": "F", "length_ang": 1.706, "bond_order": 0.5, "charge": -0.65, "hydrogen_bonds_accepted": 0, "angle_from_the_leaving_atom": 95}]}, {"point": "intermediate 4", "what": "an adduct", "molecules": "Si₃H₁₅N₄F₂⁺ + F⁻ + OH⁻ + 2 H₂O", "free_energy_at_25_C_kJ_per_mol": {"ωB97M-V": -64.2, "PBE0-D3(BJ)": -56.7, "r²SCAN-D4": -76.5, "LC-ωPBE-D3(BJ)": -61.3, "ωB97M-V in C-PCM": -43.0}, "energy_without_thermal_terms_by_ωB97M-V_kJ_per_mol": -162.6, "centre": "Si2", "centre's_charge": 1.8, "centre's_neighbours": [{"atoms": "Si2–N5", "group": "N(Si)(Si), which leaves", "length_ang": 1.822, "bond_order": 0.61, "charge": -1.32, "hydrogen_bonds_accepted": 0}, {"atoms": "Si2–N1", "group": "NH₃", "length_ang": 1.924, "bond_order": 0.5, "charge": -0.79, "hydrogen_bonds_accepted": 0, "angle_from_the_leaving_atom": 178}, {"atoms": "Si2–N3", "group": "NH₃", "length_ang": 1.928, "bond_order": 0.48, "charge": -0.78, "hydrogen_bonds_accepted": 0, "angle_from_the_leaving_atom": 93}, {"atoms": "Si2–N4", "group": "NH₃", "length_ang": 1.949, "bond_order": 0.47, "charge": -0.76, "hydrogen_bonds_accepted": 0, "angle_from_the_leaving_atom": 92}, {"atoms": "Si2–F8", "group": "F", "length_ang": 1.698, "bond_order": 0.49, "charge": -0.63, "hydrogen_bonds_accepted": 0, "angle_from_the_leaving_atom": 92}, {"atoms": "Si2–F10", "group": "F", "length_ang": 1.705, "bond_order": 0.49, "charge": -0.63, "hydrogen_bonds_accepted": 0, "angle_from_the_leaving_atom": 92}]}, {"point": "intermediate 5", "what": "an adduct", "molecules": "Si₃H₁₄N₄F⁺ + 2 F⁻ + 3 H₂O", "free_energy_at_25_C_kJ_per_mol": {"ωB97M-V": -42.9, "PBE0-D3(BJ)": -39.2, "r²SCAN-D4": -51.6, "LC-ωPBE-D3(BJ)": -42.6, "ωB97M-V in C-PCM": -18.9}, "energy_without_thermal_terms_by_ωB97M-V_kJ_per_mol": -138.1, "centre": "Si2", "centre's_charge": 1.77, "centre's_neighbours": [{"atoms": "Si2–N5", "group": "N(Si)(Si), which leaves", "length_ang": 1.746, "bond_order": 0.73, "charge": -1.33, "hydrogen_bonds_accepted": 0}, {"atoms": "Si2–N1", "group": "NH₃", "length_ang": 1.977, "bond_order": 0.45, "charge": -0.79, "hydrogen_bonds_accepted": 0, "angle_from_the_leaving_atom": 94}, {"atoms": "Si2–N3", "group": "NH₂", "length_ang": 1.72, "bond_order": 0.83, "charge": -1.0, "hydrogen_bonds_accepted": 1, "angle_from_the_leaving_atom": 127}, {"atoms": "Si2–N4", "group": "NH₃", "length_ang": 1.853, "bond_order": 0.57, "charge": -0.81, "hydrogen_bonds_accepted": 0, "angle_from_the_leaving_atom": 114}, {"atoms": "Si2–F8", "group": "F", "length_ang": 1.718, "bond_order": 0.48, "charge": -0.63, "hydrogen_bonds_accepted": 0, "angle_from_the_leaving_atom": 93}]}], "ways_into_side_wells": [{"from": "intermediate 1", "to": "intermediate 5", "point": "saddle 4", "what": "Between the two ends of its descents, H27 moves from F10 to O11 and H29 moves from O11 to N3.", "unstable_mode_per_cm": "792i", "that_mode_mostly_changes": ["N3–H29", "O11–H29"], "free_energy_at_25_C_kJ_per_mol": {"ωB97M-V": -13.4, "PBE0-D3(BJ)": -14.4, "r²SCAN-D4": -30.6, "LC-ωPBE-D3(BJ)": -16.6, "ωB97M-V in C-PCM": 9.4}, "energy_without_thermal_terms_by_ωB97M-V_kJ_per_mol": -89.9, "centre": "Si2", "centre's_charge": 1.77, "centre's_neighbours": [{"atoms": "Si2–N5", "group": "N(Si)(Si), which leaves", "length_ang": 1.761, "bond_order": 0.7, "charge": -1.33, "hydrogen_bonds_accepted": 0}, {"atoms": "Si2–N1", "group": "NH₃", "length_ang": 2.01, "bond_order": 0.42, "charge": -0.78, "hydrogen_bonds_accepted": 0, "angle_from_the_leaving_atom": 92}, {"atoms": "Si2–N3", "group": "NH₂", "length_ang": 1.8, "bond_order": 0.64, "charge": -0.91, "hydrogen_bonds_accepted": 1, "angle_from_the_leaving_atom": 115}, {"atoms": "Si2–N4", "group": "NH₂", "length_ang": 1.71, "bond_order": 0.85, "charge": -1.03, "hydrogen_bonds_accepted": 0, "angle_from_the_leaving_atom": 123}, {"atoms": "Si2–F8", "group": "F", "length_ang": 1.724, "bond_order": 0.47, "charge": -0.64, "hydrogen_bonds_accepted": 0, "angle_from_the_leaving_atom": 92}], "other_changing_bonds": [{"atoms": "N3–H29", "length_ang": 1.36, "bond_order": 0.37}, {"atoms": "F10–H27", "length_ang": 1.359, "bond_order": 0.24}, {"atoms": "O11–H27", "length_ang": 1.062, "bond_order": 0.6}, {"atoms": "O11–H29", "length_ang": 1.165, "bond_order": 0.48}]}, {"from": "intermediate 5", "to": "intermediate 3", "point": "saddle 5", "what": "Between the two ends of its descents, Si2–F10 forms.", "unstable_mode_per_cm": "104i", "that_mode_mostly_changes": ["Si2–F10"], "free_energy_at_25_C_kJ_per_mol": {"ωB97M-V": -5.5, "PBE0-D3(BJ)": 5.0, "r²SCAN-D4": -10.1, "LC-ωPBE-D3(BJ)": -1.8, "ωB97M-V in C-PCM": 14.3}, "energy_without_thermal_terms_by_ωB97M-V_kJ_per_mol": -92.1, "centre": "Si2", "centre's_charge": 1.77, "centre's_neighbours": [{"atoms": "Si2–N5", "group": "N(Si)(Si), which leaves", "length_ang": 1.768, "bond_order": 0.66, "charge": -1.33, "hydrogen_bonds_accepted": 0}, {"atoms": "Si2–N1", "group": "NH₃", "length_ang": 1.898, "bond_order": 0.51, "charge": -0.78, "hydrogen_bonds_accepted": 0, "angle_from_the_leaving_atom": 100}, {"atoms": "Si2–N3", "group": "NH₂", "length_ang": 1.74, "bond_order": 0.78, "charge": -1.02, "hydrogen_bonds_accepted": 0, "angle_from_the_leaving_atom": 104}, {"atoms": "Si2–N4", "group": "NH₃", "length_ang": 1.95, "bond_order": 0.47, "charge": -0.75, "hydrogen_bonds_accepted": 0, "angle_from_the_leaving_atom": 97}, {"atoms": "Si2–F8", "group": "F", "length_ang": 1.675, "bond_order": 0.53, "charge": -0.6, "hydrogen_bonds_accepted": 0, "angle_from_the_leaving_atom": 99}, {"atoms": "Si2–F10", "group": "F", "length_ang": 2.536, "bond_order": 0.12, "charge": -0.69, "hydrogen_bonds_accepted": 2, "angle_from_the_leaving_atom": 172}]}], "net_reaction": {"about": "That bond's reaction with the neutral reagent, between separate molecules in the continuum with no explicit water, each at 1 mol/L but for water, which is pure. Against eight measured equilibria, ωB97M-V's net reactions are 28 kJ/mol (109%) too favourable for the four in which HF replaces a borate's OH, and 6 (47%) off on average for the rest. Against the NBS tables (Wagman et al., J. Phys. Chem. Ref. Data 11, Suppl. 2, 1982), ωB97M-V in SMD hydrates a lone HF 14 kJ/mol (43%) too weakly, and a water 4 kJ/mol (16%) too strongly, which by itself makes the side with HF too high.", "smiles": "F + N[Si](N)(N)N([SiH3])[SiH3] >> N[Si](N)(N)F + [SiH3]N[SiH3]", "free_energy_at_25_C_kJ_per_mol": {"ωB97M-V": -86.0, "PBE0-D3(BJ)": -80.4, "r²SCAN-D4": -90.2, "LC-ωPBE-D3(BJ)": -79.3, "CCSD(T)": -84.6, "ωB97M-V in C-PCM": -86.5}, "energy_without_thermal_terms_by_ωB97M-V_kJ_per_mol": -65.7}, "other_saddles_or_held_points": {"about": "These are the structures' own B3LYP-D4 energies, with no thermal terms, above the reactants' complex. None is on the paths above.", "list": [{"between": ["intermediate 4", "intermediate 3"], "is_a_saddle": true, "energy_kJ_per_mol": -49.9, "changing_bonds_ang": ["N–H 1.29", "O–H 1.22"]}, {"between": ["intermediate 3", "a side reaction's product"], "is_a_saddle": true, "energy_kJ_per_mol": 0.0, "changing_bonds_ang": ["N–Si 2.21", "N–H 1.17", "O–H 1.40"]}, {"between": ["the products' complex", "an adduct"], "is_a_saddle": true, "energy_kJ_per_mol": 18.7, "changing_bonds_ang": ["Si–N 2.55"]}, {"between": ["the products' complex", "a side reaction's product"], "is_a_saddle": true, "energy_kJ_per_mol": 19.5, "changing_bonds_ang": ["Si–N 2.52", "N–Si 3.21", "N–H 1.07"]}, {"between": ["an adduct", "an adduct"], "is_a_saddle": true, "energy_kJ_per_mol": 24.0, "changing_bonds_ang": ["N–H 1.28", "O–H 1.23"]}, {"between": ["the reactants' complex", "intermediate 5"], "is_a_saddle": true, "energy_kJ_per_mol": 27.1, "changing_bonds_ang": ["Si–F 2.44"]}, {"between": ["the products' complex", "intermediate 3"], "is_a_saddle": true, "energy_kJ_per_mol": 32.4, "changing_bonds_ang": ["Si–N 2.92", "N–H 1.74"]}]}, "starts_in_the_search": 9876, "series": ["Si–N(SiH₃)₂, with NH₂ or OH on the centre, in which what changes is the number of OH groups on the centre", "Si–N(SiH₃)₂, with NH₂ or F on the centre, in which what changes is the number of F groups on the centre", "Si(NH₂)₃ bound to N, in which what changes is the group that leaves", "Si(NH₂)₃ bound to SiH₃ through a bridge, in which what changes is the bridge", "Si(NH₂)₃–N(SiH₃)₂ with each etchant"], "structures_ang": {"the separate cluster": ["N 1.807 -1.118 0.863", "Si 0.476 -0.040 0.820", "N 1.180 1.517 1.002", "N -0.638 -0.689 1.956", "N -0.447 0.081 -0.665", "Si -1.771 -1.019 -0.920", "Si 0.114 1.170 -1.901", "H 1.645 -2.122 0.871", "H 2.655 -0.896 0.346", "H 0.599 2.352 0.958", "H 1.931 1.647 1.678", "H -1.552 -0.261 2.090", "H -0.289 -1.055 2.839", "H -2.937 -0.713 -0.053", "H -2.219 -0.906 -2.331", "H -1.373 -2.428 -0.673", "H -0.627 0.890 -3.157", "H -0.118 2.595 -1.552", "H 1.563 0.993 -2.170"], "the reactants' complex": ["N -0.242 -1.187 0.348", "Si -0.103 0.236 1.483", "N 1.524 0.651 1.322", "N -0.609 -0.281 3.011", "N -1.203 1.431 0.909", "Si -2.931 1.189 1.007", "Si -0.537 2.923 0.283", "F 0.226 -0.373 -2.148", "F 3.177 -2.604 -0.873", "F 1.794 -3.002 0.906", "O -2.203 0.449 -2.662", "O 2.752 0.071 -1.403", "O 1.224 -2.761 -2.845", "H -1.168 -1.626 0.372", "H -0.067 -0.893 -0.656", "H 2.013 1.210 2.017", "H 2.043 0.555 0.444", "H -0.125 -1.010 3.531", "H -1.173 0.308 3.620", "H -3.608 1.918 -0.089", "H -3.481 1.670 2.301", "H -3.213 -0.263 0.893", "H -1.683 3.795 -0.074", "H 0.290 2.696 -0.925", "H 0.289 3.624 1.297", "H 0.457 -1.927 0.575", "H 2.477 -2.818 0.059", "H -1.267 0.181 -2.468", "H -2.245 1.390 -2.439", "H 1.825 -0.011 -1.732", "H 3.005 -0.856 -1.207", "H 0.803 -1.889 -2.655", "H 1.959 -2.798 -2.200"], "saddle 1": ["N -0.575 -0.834 -1.805", "Si 0.243 0.238 -0.787", "N -0.162 1.771 -1.513", "N -0.496 0.616 0.867", "N 1.952 0.098 -0.607", "Si 2.927 1.539 -0.542", "Si 2.759 -1.454 -0.583", "F 0.426 -1.842 0.389", "F -4.454 0.601 2.604", "F -3.177 -0.034 0.744", "O 0.872 -1.187 2.845", "O -2.104 -2.562 0.887", "O -3.082 1.779 -1.318", "H -0.635 -1.828 -1.622", "H -1.290 -0.492 -2.440", "H 0.059 2.636 -1.021", "H 0.073 1.890 -2.499", "H -0.445 1.617 1.085", "H -0.038 0.112 1.644", "H 4.205 1.220 0.142", "H 2.228 2.591 0.237", "H 3.244 2.091 -1.885", "H 4.112 -1.171 -1.156", "H 2.150 -2.454 -1.485", "H 3.028 -2.011 0.762", "H -3.898 0.326 1.797", "H -1.512 0.366 0.888", "H 0.802 -1.574 1.930", "H 1.806 -0.955 2.948", "H -1.160 -2.345 0.697", "H -2.558 -1.695 0.830", "H -3.200 1.125 -0.596", "H -2.104 1.821 -1.440"], "intermediate 1": ["N 1.381 -1.081 0.733", "Si -0.381 -0.415 0.013", "N -0.150 1.006 0.945", "N 0.223 -0.771 -1.582", "N -1.238 -1.729 0.837", "Si -1.531 -3.192 -0.033", "Si -1.798 -1.429 2.445", "F 3.494 0.832 0.226", "F -1.830 0.266 -0.692", "F 2.643 2.037 2.002", "O 2.144 1.330 -2.031", "O -1.991 2.725 -1.807", "O 0.672 3.665 -1.677", "H 2.190 -0.494 0.470", "H 1.367 -1.113 1.756", "H 0.720 1.268 1.401", "H -0.766 1.803 0.822", "H -0.443 -0.760 -2.351", "H 0.913 -1.505 -1.729", "H -0.260 -3.843 -0.453", "H -2.327 -2.965 -1.270", "H -2.275 -4.143 0.829", "H -2.492 -2.642 2.947", "H -0.676 -1.127 3.374", "H -2.752 -0.293 2.519", "H -0.260 3.358 -1.705", "H 1.587 -2.036 0.427", "H 1.444 0.635 -1.950", "H 2.694 1.191 -1.223", "H -2.591 3.241 -1.249", "H -1.965 1.834 -1.392", "H 1.205 2.843 -1.791", "H 3.050 1.500 1.191"], "saddle 2": ["N 0.035 -0.043 -2.416", "Si -0.271 -0.464 -0.771", "N -1.653 -0.039 0.188", "N 0.538 1.263 -0.221", "N 1.048 -1.377 0.133", "Si 0.505 -2.929 0.844", "Si 2.567 -1.522 -0.791", "F 1.707 -0.108 2.121", "F -0.984 -1.961 -1.240", "F -1.619 2.953 -0.245", "O -0.935 0.245 2.928", "O -1.404 3.029 2.383", "O -2.033 2.155 -2.717", "H 0.720 0.652 -2.700", "H -0.096 -0.745 -3.141", "H -2.477 -0.625 0.069", "H -1.924 0.947 0.191", "H 0.831 1.256 0.761", "H -0.172 2.023 -0.308", "H -0.846 -2.777 1.413", "H 1.463 -3.237 1.933", "H 0.566 -4.023 -0.149", "H 3.531 -2.242 0.073", "H 2.353 -2.289 -2.037", "H 3.065 -0.164 -1.094", "H 1.409 -0.697 1.201", "H 1.362 1.544 -0.759", "H -1.242 0.036 2.008", "H 0.035 0.145 2.856", "H -1.499 3.016 1.394", "H -1.227 2.095 2.623", "H -1.919 2.506 -1.793", "H -1.433 1.381 -2.740"], "intermediate 2": ["N 0.075 -0.055 -2.439", "Si -0.275 -0.449 -0.803", "N -1.669 -0.063 0.141", "N 0.535 1.244 -0.224", "N 1.059 -1.366 0.155", "Si 0.490 -2.917 0.906", "Si 2.577 -1.573 -0.810", "F 1.653 0.154 2.130", "F -0.910 -1.978 -1.253", "F -1.624 2.930 -0.186", "O -0.867 0.233 2.923", "O -1.471 2.985 2.447", "O -1.996 2.233 -2.693", "H 0.728 0.668 -2.726", "H -0.064 -0.747 -3.170", "H -2.484 -0.660 0.023", "H -1.947 0.920 0.187", "H 0.893 1.178 0.742", "H -0.184 2.001 -0.241", "H -0.890 -2.761 1.391", "H 1.409 -3.150 2.042", "H 0.640 -4.005 -0.080", "H 3.524 -2.303 0.062", "H 2.265 -2.362 -2.016", "H 3.084 -0.227 -1.138", "H 1.352 -0.743 1.008", "H 1.322 1.559 -0.797", "H -1.237 0.013 2.036", "H 0.110 0.216 2.756", "H -1.542 2.985 1.457", "H -1.256 2.054 2.674", "H -1.888 2.538 -1.752", "H -1.414 1.450 -2.749"], "saddle 3": ["N 0.450 0.300 -2.680", "Si -0.167 -0.399 -1.265", "N 0.193 -1.899 -0.559", "N -0.813 0.772 -0.022", "N 2.000 0.259 -0.352", "Si 3.250 -0.939 -0.707", "Si 2.398 1.950 -0.691", "F -2.923 -0.250 1.331", "F -1.658 -0.779 -1.896", "F 0.857 0.703 2.046", "O -3.445 2.061 2.449", "O -3.594 -2.222 -0.256", "O -0.944 -0.972 3.024", "H 1.432 0.417 -2.902", "H -0.116 0.243 -3.524", "H 0.789 -2.021 0.252", "H -0.529 -2.617 -0.591", "H -1.710 0.403 0.388", "H -1.006 1.705 -0.400", "H 3.115 -2.071 0.234", "H 3.113 -1.394 -2.108", "H 4.595 -0.328 -0.545", "H 3.383 2.455 0.295", "H 1.176 2.780 -0.632", "H 2.998 2.009 -2.045", "H 1.723 0.234 0.659", "H -0.174 0.878 0.814", "H -3.258 1.175 2.040", "H -2.770 2.158 3.137", "H -3.047 -1.996 -1.025", "H -3.381 -1.493 0.385", "H -1.707 -0.761 2.439", "H -0.230 -0.363 2.704"], "the products' complex": ["N 0.499 2.835 -1.392", "Si 1.075 1.265 -0.949", "N 2.610 0.710 -0.395", "N -0.226 -0.077 -1.024", "N 1.380 -1.774 1.016", "Si 1.539 -3.366 0.361", "Si 0.725 -1.299 2.550", "F 1.466 0.895 -2.577", "F -2.836 0.587 -0.467", "F 0.573 1.511 0.695", "O -2.284 2.550 -2.196", "O -2.962 -1.844 0.502", "O -2.017 2.078 1.556", "H 1.963 -1.055 0.556", "H -1.338 2.677 -1.948", "H 3.369 0.575 -1.059", "H 2.958 1.005 0.514", "H 0.007 -0.815 -0.342", "H -1.196 0.242 -0.793", "H 0.488 -4.223 0.962", "H 2.863 -3.987 0.635", "H 1.363 -3.322 -1.114", "H -0.625 -0.693 2.433", "H 1.622 -0.316 3.205", "H 0.604 -2.506 3.406", "H -2.958 -0.927 0.118", "H -0.268 -0.525 -1.943", "H 0.859 3.252 -2.248", "H 0.399 3.539 -0.663", "H -2.580 1.831 -1.589", "H -3.603 -2.334 -0.032", "H -1.061 1.981 1.389", "H -2.411 1.530 0.832"], "intermediate 3": ["N 0.621 -1.059 -0.050", "Si -0.523 0.462 0.454", "N 0.775 1.596 -0.118", "N -1.286 0.416 -1.386", "N -0.012 0.318 2.215", "Si 0.981 1.531 2.924", "Si -0.670 -0.954 3.176", "F -1.762 -0.737 0.754", "F -0.309 -1.975 -2.516", "F -1.640 1.724 0.721", "O -2.195 -2.942 -0.946", "O 1.507 1.790 -2.746", "O 1.723 -0.822 -3.728", "H 0.409 -1.466 -0.982", "H -2.166 -2.240 -0.269", "H 0.577 2.573 0.098", "H 1.715 1.405 0.230", "H -1.059 1.267 -1.904", "H -2.306 0.362 -1.336", "H 2.403 1.477 2.476", "H 0.998 1.371 4.403", "H 0.508 2.914 2.646", "H -2.120 -0.829 3.490", "H 0.032 -0.984 4.490", "H -0.456 -2.297 2.569", "H 1.193 1.711 -1.786", "H -0.975 -0.388 -1.959", "H 0.517 -1.822 0.624", "H 1.613 -0.810 -0.048", "H -1.501 -2.652 -1.591", "H 0.787 2.242 -3.210", "H 0.957 -1.284 -3.299", "H 1.662 0.101 -3.394"], "intermediate 4": ["N 1.374 -1.140 0.192", "Si 0.013 0.150 0.619", "N 1.319 1.551 0.394", "N -1.192 -1.368 0.821", "N -1.314 1.333 1.017", "Si -2.323 1.911 -0.259", "Si -1.518 1.844 2.653", "F -0.326 0.230 -1.043", "F 0.819 -2.880 -1.898", "F 0.455 -0.009 2.258", "O -1.709 -2.717 -1.730", "O 3.277 0.402 -1.126", "O 2.434 -1.147 -3.138", "H 1.697 -1.650 1.017", "H -2.009 -2.089 -2.402", "H 0.908 2.351 -0.092", "H 1.651 1.903 1.296", "H -2.061 -1.082 1.279", "H -0.796 -2.117 1.396", "H -1.590 2.706 -1.282", "H -3.362 2.809 0.312", "H -3.046 0.823 -0.972", "H -2.613 2.849 2.715", "H -0.308 2.497 3.222", "H -1.904 0.740 3.575", "H 2.167 1.243 -0.163", "H -1.456 -1.798 -0.087", "H 2.213 -0.671 -0.236", "H 1.081 -1.844 -0.520", "H -0.709 -2.786 -1.858", "H 4.207 0.330 -0.869", "H 1.832 -1.797 -2.697", "H 2.790 -0.575 -2.393"], "intermediate 5": ["N 0.980 0.434 -0.824", "Si -0.230 -1.049 -0.331", "N 0.740 -2.119 -1.265", "N 0.281 -0.658 1.407", "N -1.664 -0.207 -0.863", "Si -3.146 -0.464 0.025", "Si -1.815 0.655 -2.366", "F -1.140 -2.359 0.309", "F -0.426 1.729 2.321", "F 2.947 -0.038 1.126", "O -0.159 2.994 0.106", "O 3.199 -2.544 0.361", "O 2.227 2.026 2.650", "H 1.879 0.335 -0.314", "H -1.031 3.111 -0.299", "H 1.296 -1.789 -2.051", "H 0.389 -3.058 -1.440", "H -0.095 0.271 1.762", "H -0.020 -1.380 2.067", "H -4.045 0.673 -0.311", "H -3.860 -1.712 -0.344", "H -2.900 -0.453 1.485", "H -1.904 2.126 -2.176", "H -3.050 0.219 -3.066", "H -0.644 0.362 -3.227", "H 2.386 -2.557 -0.188", "H 1.318 -0.561 1.479", "H 0.602 1.363 -0.559", "H 1.206 0.479 -1.821", "H -0.332 2.543 0.985", "H 3.209 -1.610 0.694", "H 2.555 1.278 2.092", "H 1.245 1.961 2.577"], "saddle 4": ["N -0.902 0.723 0.447", "Si 0.502 -0.711 0.569", "N 0.136 -1.048 -1.162", "N 1.606 0.500 1.056", "N -0.446 -1.646 1.721", "Si -0.308 -3.382 1.654", "Si -1.348 -0.980 3.043", "F 1.751 -1.899 0.520", "F -0.557 2.547 -1.681", "F 3.179 1.621 -2.062", "O 0.994 0.780 -2.672", "O -2.713 1.305 -2.567", "O 1.809 3.563 -0.831", "H -0.716 1.402 -0.319", "H -1.838 0.349 0.265", "H 0.517 -1.942 -1.477", "H -0.860 -1.052 -1.397", "H 1.421 1.497 1.034", "H 2.599 0.298 1.119", "H 0.873 -3.924 2.374", "H -1.515 -3.948 2.315", "H -0.284 -3.870 0.255", "H -2.792 -0.809 2.726", "H -1.246 -1.877 4.221", "H -0.810 0.354 3.409", "H -0.976 1.289 1.298", "H 1.972 1.104 -2.412", "H 0.385 1.529 -2.382", "H 0.652 -0.090 -1.978", "H -2.470 0.370 -2.500", "H -1.912 1.792 -2.244", "H 0.906 3.273 -1.092", "H 2.393 2.883 -1.249"], "saddle 5": ["N 0.580 1.499 -0.515", "Si -0.200 -0.232 -0.492", "N 0.391 -0.560 -2.096", "N -0.483 -2.142 -0.220", "N -1.896 0.204 -0.731", "Si -2.968 0.339 0.623", "Si -2.419 0.426 -2.370", "F -0.146 -0.152 1.180", "F -0.089 3.253 1.359", "F 2.221 -0.650 0.137", "O 2.819 0.205 2.476", "O 2.279 -3.190 0.058", "O 2.142 2.943 2.624", "H 1.589 1.382 -0.375", "H 2.555 -0.148 1.573", "H 1.112 0.029 -2.503", "H 0.522 -1.515 -2.420", "H -0.947 -2.577 -1.024", "H 0.405 -2.653 -0.073", "H -4.357 0.527 0.133", "H -2.951 -0.893 1.456", "H -2.645 1.481 1.515", "H -3.820 0.926 -2.332", "H -2.431 -0.825 -3.171", "H -1.620 1.443 -3.098", "H 2.508 -3.515 0.941", "H -1.073 -2.328 0.595", "H 0.241 2.160 0.241", "H 0.455 1.976 -1.412", "H 2.253 -0.266 3.105", "H 2.350 -2.189 0.116", "H 2.352 1.985 2.559", "H 1.271 3.057 2.142"]}, "run_times": ["search by a learned potential (OrbMol-v2) plus a model of solvation (33 atoms): 1,104 s on 32 vCPUs (AMD EPYC).", "convergence of saddles, with the descents to their ends, by B3LYP-D4 in C-PCM water, in PySCF, 12 runs (33 atoms): 365 to 1,914 s each on 16 vCPUs (AMD EPYC, Intel Xeon).", "relaxation of the lowest candidates by B3LYP-D4 in C-PCM water, in PySCF, 7 runs (33 atoms): 270 to 719 s each on 16 vCPUs (AMD EPYC, Intel Xeon).", "vibrations by B3LYP-D4 in C-PCM water, in PySCF, 12 runs (33 atoms): 764 to 1,305 s each on 32 vCPUs (AMD EPYC, Intel Xeon).", "def2-TZVPD single points in PySCF, in four functionals in SMD water, and in ωB97M-V also in C-PCM and a vacuum, 14 runs (33 atoms): 725 to 1,035 s each on 8 vCPUs (AMD EPYC, Intel Xeon).", "search by a learned potential (OrbMol-v2) plus a model of solvation, 4 runs (11 to 19 atoms): 122 to 416 s each on 16 vCPUs (AMD EPYC).", "relaxation of the lowest candidates by B3LYP-D4 in C-PCM water, in PySCF (19 atoms): 196 s on 8 vCPUs (AMD EPYC).", "vibrations by B3LYP-D4 in C-PCM water, in PySCF (19 atoms): 234 s on 16 vCPUs (AMD EPYC).", "relaxation of the lowest candidates by B3LYP-D4 in C-PCM water, in PySCF, 8 runs (2 to 14 atoms): 12 to 152 s each on 4 vCPUs (AMD EPYC).", "vibrations by B3LYP-D4 in C-PCM water, in PySCF, 5 runs (2 to 14 atoms): 7 to 282 s each on 4 vCPUs (AMD EPYC).", "def2-TZVPD single points in PySCF, in four functionals in SMD water, and in ωB97M-V also in C-PCM and a vacuum, 6 runs (2 to 19 atoms): 11 to 206 s each on 4 vCPUs (AMD EPYC).", "search by a learned potential (OrbMol-v2) plus a model of solvation, 2 runs (2 to 10 atoms): 11 to 133 s each on 4 vCPUs (AMD EPYC)."]}